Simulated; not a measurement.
{"formula": "TaSi2", "space_group": "P6_222", "property": "core-level shift in X-ray photoemission", "of": {"line": "Si 2p", "reference": "silicon, in space group 227"}, "method": {"name": "r²SCAN without spin–orbit coupling, with a core electron lifted to the Fermi level on one atom in a supercell of 54 atoms, and the valence electrons relaxed (ΔSCF). Our own script subtracts the reference crystal's result", "program": "VASP 6.6.1, with our DFT code and pydefect 0.10.1 for a charged supercell's images", "known_error": "In our tests on 43 lines of metals it missed the measured shifts by 0.3 eV on average, and Pd's and Pt's in intermetallics were about 0.6 too high."}, "notes": ["The reference is counted from its valence band's top, so the shift is higher than it would be from its Fermi level, by up to its gap. The reference's hole is corrected for its periodic images, and that is subtracted with it.", "A positive shift is a higher binding energy than the reference's. The initial-state part is from the level's depth in the ground state, and the screening part is positive where the hole is screened less well than in the reference. Satellites, vibrations and surfaces are left out.", "The level's depth is from the crystal's own cell, and the screening part from two runs of the supercell with the same settings, with the hole and without. There the hole's atom is a species of its own, and the others may have softer PAW files.", "The reference was calculated at its measured structure."], "structure": {"cell": {"a": 4.78, "c": 6.555}, "sites": [["Ta", "3c", 0.5, 0, 0], ["Si", "6i", 0.1583, 0.3166, 0]], "relaxed_in": "r²SCAN", "starting_structure": "a calculated one from the Materials Project"}, "values": {"binding_energy_from_the_fermi_level_eV": 99.24, "binding_energy_shift_eV": 0.45, "initial_state_part_eV": 0.75, "screening_part_eV": -0.3, "counted_from": "the Fermi level", "reference_counted_from": "the valence band's top"}, "ground_state": {"method": "r²SCAN", "program": "our DFT code", "energy_above_hull_meV_per_atom": 0, "magnetic_order": "none"}, "run_times": {"this_property": ["Our DFT code, r²SCAN DFPT permittivity and Born charges with their ground state (2 atoms, 9×9×9 k-mesh, 9×9×9 k-mesh for the density and further k-points of its own for the field's response): 3 s on 4 vCPUs (AMD EPYC).", "pydefect, image-charge correction: 2 s on 4 vCPUs (AMD EPYC).", "Its runs, timed or not, include those on its reference."]}}